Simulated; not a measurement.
{"material": "P6₃/mmc PtSn(10-11) on Immm Ti₃B₄(001)", "family": "joints between two conductors", "design": {"substrate": "Ti3B4", "film": "PtSn", "fit": 1}, "method": "One abrupt interface between two stoichiometric slabs in vacuum, at 0 K, with the film strained to the substrate. Indices are on the axes of each space group's standard setting. Each crystal was relaxed beforehand in r²SCAN+rVV10 in VASP. The learned potential PET-MAD ranked its faces and endings, and with D3 chose the arrangement, and but for magnetic metals and some other magnets set the film's thinning and inner displacements and each slab's far face, which DFT holds as they are. r²SCAN+rVV10 in our DFT code (PAW, 480 eV, dipole correction) relaxed up to 6 Å on each side of the interface, and the same atoms of each slab alone, for up to three pairs of endings. The values are those of the pair with the highest work of separation less the cost of its two cuts, which is the potential's less what the bare slabs gain in DFT.", "check_against_measurements": {"summary": "The works were compared with published values for 30 pairs. The 6 pairs of solid elements, whose values rest on estimated surface energies, were 0.27 J/m² off (root mean square), but the 24 of a metal on a carbide, nitride or boride, mostly measured as liquid drops and then raised by 28% (the median by which the solid metals' calculated surface energies exceed their liquids' measured surface tensions), were 1.3 J/m² too high on average, and their differences hardly beat predicting none (1.15 against 1.26 J/m²). The work functions of 41 faces, nearly all of elements, were 0.31 eV off, and 0.11 eV too low on average. Works between other compounds, and the distance, are unchecked. About a fifth of the library was added after this comparison: most of its magnets, ordered alloys and semimetals, every crystal of over 24 atoms, and those with Pr, Nd or a noble gas.", "properties": {"work of separation": {"bar": "missed, with an error in a change of 1.18 J/m², against a bar of 0.45 and 1.44 for predicting no change", "least_change_taken_as_resolved": "1.45 J/m²"}, "contact potential": {"bar": "missed, with an error in a change of 0.41 eV, against a bar of 0.30 and 0.82 for predicting no change", "least_change_taken_as_resolved": "0.45 eV"}}}, "warnings": ["Nothing tests how far the two crystals would react in time, or whether this interface could be grown. Other faces, endings or oxygen contents can give very different values."], "caution": "Some of these results are doubtful; see the notes after them.", "substrate": {"formula": "Ti3B4", "space_group": "Immm", "lattice_lengths_A": [3.033, 3.254, 13.715], "face": "(001)", "cells_in_the_ending": 1, "outer_planes_before_relaxing": "Ti, B at 0.7 Å, B at 1.7 Å, Ti at 2.5 Å", "on_the_relaxed_bare_face": "each element's outermost atom lies at a depth of 0.0 Å for Ti and 0.7 Å for B", "bare_work_function_eV": 3.84}, "film": {"formula": "PtSn", "space_group": "P6_3/mmc", "lattice_lengths_A": [4.128, 4.128, 5.466], "face": "(10-11)", "cells_in_the_ending": 1, "outer_planes_before_relaxing": "Pt, PtSn at 1.4 Å, Sn at 1.7 Å, Pt at 3.0 Å", "on_the_relaxed_bare_face": "each element's outermost atom lies at a depth of 0.0 Å for Pt and 0.8 Å for Sn", "note": "The lattice lengths are the unstrained crystal's, and the bare levels the strained film's.", "bare_work_function_eV": 4.9}, "fit": "3 cells of PtSn(10-11) on 8 of Ti₃B₄(001), with [01-1-1] along [110], in 79.0 Å² and 160 atoms; the film is strained by −0.4% and −2.0% in the plane and +1.4% along its normal", "values": {"work_of_separation_J_per_m2": 3.84, "shortest_distance_across_A": 2.24, "contact_potential_eV": 1.06}, "standard_errors": {}, "definitions": {"work_of_separation_J_per_m2": "The energy to part the interface into two relaxed slabs, with the film still strained.", "shortest_distance_across_A": "The shortest distance between an atom of the substrate and one of the film.", "contact_potential_eV": "The film's work function less the substrate's, on the bare faces that join."}, "search": ["the learned potential PET-MAD, with D3's dispersion, relaxed 32 placings of 2 pairs of endings, and has a work of separation of 4.14 J/m² for this one", "Ti₃B₄ ends, before relaxing and in one cell of its face, in Ti, B at 0.7 Å, B at 1.7 Å, Ti at 2.5 Å", "PtSn ends, before relaxing and in one cell of its face, in Pt, PtSn at 1.4 Å, Sn at 1.7 Å, Pt at 3.0 Å"], "other_endings": ["in the same DFT with PtSn ending in PtSn, Sn at 0.5 Å, Pt at 1.7 Å, PtSn at 3.1 Å, which ranks 1.14 J/m² behind: contact potential +0.72 eV and work of separation 2.70 J/m², with a bare work function of 4.57 eV for PtSn and Pt–B nearest across (its joined cell's furthest atom, of Pt, moved 2.03 Å; less sure, for a rearranged joined cell and the start of a reaction or of mixing)"], "bonding": "shortest distance across 2.24 Å (Pt–B, the film's atom first); contacts within 1.17 times their covalent radii and 0.7 Å of both atoms' shortest: Pt–B 5.1 per nm² at 2.24–2.30 Å, Pt–Ti 22.8 per nm² at 2.59–2.85 Å, Sn–Ti 5.1 per nm² at 2.92–3.07 Å", "structure": {"cell_A": [[6.067, 6.508, 0.0], [-6.067, 6.508, 0.0], [0.0, 0.0, 38.4]], "symbols": "Ti B B Ti B B Ti Ti B B Ti B B Ti Ti B B Ti B B Ti Ti B B Ti B B Ti Ti B B Ti B B Ti Ti B B Ti B B Ti Ti B B Ti B B Ti Ti B B Ti B B Ti Ti B B Ti B B Ti Ti B B Ti B B Ti Ti B B Ti B B Ti Ti B B Ti B B Ti Ti B B Ti B B Ti Ti B B Ti B B Ti Ti B B Ti B B Ti Ti B B Ti B B Ti Sn Pt Sn Pt Sn Pt Sn Pt Sn Pt Sn Pt Sn Pt Sn Pt Sn Pt Sn Pt Sn Pt Sn Pt Sn Pt Sn Pt Sn Pt Sn Pt Sn Pt Sn Pt Sn Pt Sn Pt Sn Pt Sn Pt Sn Pt Sn Pt", "substrate_atoms": 112, "positions_from_the_learned_potential_A": [[-3.04, 4.88, 7.16], [-1.52, 6.51, 7.82], [-0.0, 3.25, 8.75], [-1.52, 4.88, 9.62], [-0.0, 3.25, 10.52], [-1.52, 3.26, 11.43], [-0.0, 4.88, 12.15], [-1.52, 6.51, 13.92], [-3.03, 4.88, 14.63], [-1.52, 4.88, 15.55], [-3.03, 3.25, 16.45], [-1.52, 4.88, 17.32], [-0.01, 4.88, 18.16], [-1.49, 3.3, 19.01], [-3.04, 8.14, 7.16], [-1.52, 9.76, 7.82], [-0.0, 6.51, 8.75], [-1.52, 8.14, 9.62], [-0.0, 6.51, 10.52], [-1.52, 6.51, 11.43], [-0.0, 8.14, 12.15], [-1.52, 9.76, 13.92], [-3.03, 8.13, 14.63], [-1.52, 8.13, 15.55], [-3.03, 6.5, 16.43], [-1.53, 8.12, 17.32], [-0.02, 8.13, 18.18], [-1.55, 6.47, 19.04], [-0.0, 1.63, 7.16], [1.51, 3.25, 7.82], [-3.04, 6.51, 8.75], [1.51, 1.63, 9.62], [-3.03, 6.51, 10.52], [-4.55, 6.51, 11.43], [-3.03, 8.14, 12.15], [1.52, 3.25, 13.92], [-0.0, 1.63, 14.65], [-4.55, 8.13, 15.55], [-6.06, 6.51, 16.44], [-4.54, 8.12, 17.32], [-3.03, 8.12, 18.17], [-4.51, 6.46, 19.04], [-0.0, 4.88, 7.16], [1.51, 6.51, 7.82], [3.03, 3.25, 8.75], [1.51, 4.88, 9.62], [3.03, 3.25, 10.52], [1.52, 3.26, 11.43], [3.03, 4.88, 12.15], [1.52, 6.51, 13.92], [0.0, 4.88, 14.64], [1.52, 4.89, 15.55], [0.01, 3.25, 16.45], [1.51, 4.9, 17.32], [3.03, 4.91, 18.2], [1.56, 3.26, 18.93], [-0.0, 8.14, 7.16], [1.51, 9.76, 7.82], [3.03, 6.51, 8.75], [1.51, 8.14, 9.62], [3.03, 6.51, 10.52], [1.52, 6.51, 11.43], [3.03, 8.14, 12.15], [1.52, 9.76, 13.92], [0.0, 8.13, 14.65], [1.52, 8.13, 15.58], [-0.01, 6.51, 16.44], [1.52, 8.14, 17.36], [3.03, 8.14, 18.24], [1.45, 6.47, 19.0], [-0.0, 11.39, 7.16], [-4.55, 6.51, 7.82], [3.03, 9.76, 8.75], [1.51, 11.39, 9.62], [3.03, 9.76, 10.52], [1.52, 9.76, 11.43], [-3.03, 4.88, 12.15], [-4.55, 6.51, 13.92], [0.0, 11.39, 14.64], [-4.55, 4.88, 15.55], [-0.01, 9.76, 16.45], [-4.54, 4.88, 17.32], [-3.03, 4.88, 18.18], [1.5, 9.81, 19.01], [3.03, 4.88, 7.16], [4.55, 6.51, 7.82], [-0.0, 9.76, 8.75], [4.55, 4.88, 9.62], [-0.0, 9.76, 10.52], [-1.52, 9.76, 11.43], [-0.0, 11.39, 12.15], [4.55, 6.51, 13.92], [3.03, 4.89, 14.64], [4.55, 4.89, 15.55], [3.03, 3.26, 16.44], [4.56, 4.9, 17.32], [0.01, 11.39, 18.16], [-1.55, 9.77, 18.93], [3.03, 8.14, 7.16], [-1.52, 3.25, 7.82], [6.06, 6.51, 8.75], [4.55, 8.14, 9.62], [6.07, 6.51, 10.52], [4.55, 6.51, 11.43], [-0.0, 1.63, 12.15], [-1.52, 3.25, 13.92], [3.03, 8.13, 14.65], [4.55, 8.13, 15.58], [3.03, 6.52, 16.46], [-1.51, 1.63, 17.36], [0.02, 1.62, 18.18], [4.62, 6.47, 19.0], [5.05, 6.9, 31.24], [3.03, 5.08, 30.84], [-1.01, 9.91, 30.72], [3.02, 7.52, 29.49], [3.03, 5.08, 28.2], [-1.01, 9.76, 27.92], [-1.02, 1.45, 27.67], [5.05, 5.54, 26.43], [-1.02, 9.63, 25.13], [-1.04, 1.32, 24.98], [3.03, 5.88, 24.64], [3.03, 3.58, 23.22], [4.77, 7.38, 22.43], [3.03, 4.95, 20.51], [-0.86, 10.47, 21.7], [3.03, 8.03, 20.52], [-3.04, 6.9, 31.24], [1.01, 11.58, 30.84], [-3.04, 3.4, 30.72], [-5.07, 7.52, 29.49], [1.01, 11.59, 28.2], [3.03, 9.76, 27.92], [-3.04, 7.95, 27.67], [-3.04, 5.54, 26.43], [3.03, 9.64, 25.23], [-3.03, 7.82, 24.85], [-5.05, 6.04, 24.6], [1.1, 10.13, 23.44], [-3.03, 7.66, 22.01], [-5.09, 5.9, 21.74], [-3.03, 4.17, 21.51], [0.13, 1.69, 20.41], [1.01, 6.9, 31.24], [-1.01, 5.08, 30.84], [1.01, 3.4, 30.72], [-1.02, 7.52, 29.49], [-1.01, 5.08, 28.2], [1.01, 3.25, 27.92], [1.01, 7.95, 27.67], [1.01, 5.54, 26.43], [1.02, 3.12, 25.13], [1.04, 7.83, 24.98], [-1.02, 6.04, 24.6], [-1.1, 3.62, 23.44], [1.3, 7.37, 22.43], [-0.97, 5.9, 21.74], [0.85, 3.95, 21.7], [-0.12, 8.21, 20.41]], "relaxed_positions_A": [[-3.04, 4.88, 7.16], [-1.52, 6.51, 7.82], [-0.0, 3.25, 8.75], [-1.52, 4.88, 9.62], [-0.0, 3.25, 10.52], [-1.52, 3.26, 11.43], [0.0, 4.88, 12.15], [-1.52, 6.51, 13.92], [-3.03, 4.88, 14.65], [-1.52, 4.88, 15.57], [-3.03, 3.26, 16.48], [-1.52, 4.88, 17.33], [-0.0, 4.88, 18.19], [-1.49, 3.3, 19.02], [-3.04, 8.14, 7.16], [-1.52, 9.76, 7.82], [-0.0, 6.51, 8.75], [-1.52, 8.14, 9.62], [-0.0, 6.51, 10.52], [-1.52, 6.51, 11.43], [0.0, 8.14, 12.15], [-1.52, 9.76, 13.92], [-3.03, 8.13, 14.65], [-1.52, 8.13, 15.57], [-3.03, 6.5, 16.45], [-1.53, 8.12, 17.33], [-0.01, 8.13, 18.21], [-1.53, 6.47, 19.05], [-0.0, 1.63, 7.16], [1.51, 3.25, 7.82], [-3.04, 6.51, 8.75], [1.51, 1.63, 9.62], [-3.03, 6.51, 10.52], [-4.55, 6.51, 11.43], [-3.03, 8.14, 12.15], [1.52, 3.25, 13.92], [-0.0, 1.63, 14.66], [-4.55, 8.13, 15.57], [-6.06, 6.5, 16.46], [-4.54, 8.12, 17.33], [-3.03, 8.12, 18.2], [-4.54, 6.47, 19.05], [-0.0, 4.88, 7.16], [1.51, 6.51, 7.82], [3.03, 3.25, 8.75], [1.51, 4.88, 9.62], [3.03, 3.25, 10.52], [1.52, 3.26, 11.43], [3.03, 4.88, 12.15], [1.52, 6.51, 13.92], [0.0, 4.88, 14.65], [1.52, 4.89, 15.57], [0.0, 3.25, 16.47], [1.51, 4.89, 17.33], [3.03, 4.9, 18.22], [1.54, 3.25, 18.96], [-0.0, 8.14, 7.16], [1.51, 9.76, 7.82], [3.03, 6.51, 8.75], [1.51, 8.14, 9.62], [3.03, 6.51, 10.52], [1.52, 6.51, 11.43], [3.03, 8.14, 12.15], [1.52, 9.76, 13.92], [0.0, 8.13, 14.66], [1.52, 8.13, 15.59], [-0.01, 6.5, 16.46], [1.52, 8.14, 17.37], [3.03, 8.13, 18.27], [1.47, 6.47, 19.02], [-0.0, 11.39, 7.16], [-4.55, 6.51, 7.82], [3.03, 9.76, 8.75], [1.51, 11.39, 9.62], [3.03, 9.76, 10.52], [1.52, 9.76, 11.43], [-3.03, 4.88, 12.15], [-4.55, 6.51, 13.92], [-0.0, 11.39, 14.65], [-4.55, 4.88, 15.57], [-0.0, 9.76, 16.47], [-4.55, 4.88, 17.33], [-3.03, 4.89, 18.2], [1.49, 9.81, 19.02], [3.03, 4.88, 7.16], [4.55, 6.51, 7.82], [-0.0, 9.76, 8.75], [4.55, 4.88, 9.62], [-0.0, 9.76, 10.52], [-1.52, 9.76, 11.43], [0.0, 11.39, 12.15], [4.55, 6.51, 13.92], [3.03, 4.88, 14.65], [4.55, 4.89, 15.57], [3.03, 3.26, 16.46], [4.55, 4.89, 17.33], [0.0, 11.39, 18.19], [-1.54, 9.76, 18.96], [3.03, 8.14, 7.16], [-1.52, 3.25, 7.82], [6.06, 6.51, 8.75], [4.55, 8.14, 9.62], [6.07, 6.51, 10.52], [4.55, 6.51, 11.43], [0.0, 1.63, 12.15], [-1.52, 3.25, 13.92], [3.03, 8.14, 14.67], [4.55, 8.13, 15.59], [3.03, 6.51, 16.48], [-1.52, 1.63, 17.37], [0.01, 1.62, 18.21], [4.6, 6.47, 19.02], [5.05, 6.93, 31.3], [3.04, 5.11, 30.9], [-1.01, 9.94, 30.78], [3.03, 7.55, 29.56], [3.04, 5.11, 28.26], [-1.01, 9.79, 27.98], [-1.01, 1.48, 27.73], [5.06, 5.57, 26.49], [-1.02, 9.68, 25.18], [-1.04, 1.35, 25.05], [3.03, 5.89, 24.68], [3.03, 3.6, 23.23], [4.77, 7.41, 22.48], [3.03, 4.86, 20.52], [-0.82, 10.46, 21.71], [3.03, 8.08, 20.56], [-3.03, 6.93, 31.3], [1.01, 11.62, 30.9], [-3.03, 3.43, 30.78], [-5.06, 7.55, 29.56], [1.01, 11.62, 28.26], [3.03, 9.79, 27.98], [-3.03, 7.99, 27.73], [-3.03, 5.57, 26.49], [3.03, 9.67, 25.29], [-3.03, 7.86, 24.95], [-5.05, 6.07, 24.63], [1.11, 10.14, 23.5], [-3.03, 7.65, 22.1], [-5.09, 5.92, 21.79], [-3.03, 4.2, 21.52], [0.12, 1.67, 20.44], [1.01, 6.93, 31.3], [-1.01, 5.11, 30.9], [1.01, 3.43, 30.78], [-1.02, 7.55, 29.56], [-1.01, 5.11, 28.26], [1.01, 3.29, 27.98], [1.01, 7.99, 27.73], [1.01, 5.57, 26.49], [1.02, 3.17, 25.18], [1.04, 7.85, 25.05], [-1.02, 6.07, 24.63], [-1.11, 3.63, 23.5], [1.3, 7.41, 22.48], [-0.97, 5.92, 21.79], [0.82, 3.95, 21.71], [-0.12, 8.18, 20.44]], "largest_force_eV_per_A": 0.025}, "notes_on_the_results": {"warnings": ["The joined cell has rearranged, moving an atom of Pt in PtSn by 1.7 Å, and another search could end elsewhere."]}, "run_times": ["structure search with the learned potential PET-MAD and D3 (160 atoms): 313 s on 16 vCPUs (AMD EPYC).", "r²SCAN+rVV10 relaxation of a slab in our DFT code, 5 runs (48 to 160 atoms): 53 to 305 s each on 16 vCPUs (AMD EPYC).", "r²SCAN+rVV10 single point of a slab in our DFT code, 5 runs (48 to 160 atoms): 76 to 617 s each on 16 vCPUs (AMD EPYC, Intel Xeon)."]}